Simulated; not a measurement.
{"formula": "Tl3La2BiS6", "space_group": "C2/m", "property": "relaxed structure and formation energy", "method": {"name": "r²SCAN+rVV10", "program": "dft"}, "notes": ["A learned potential took the relaxation's first steps, and DFT finished it. No distortion of lower symmetry was looked for, except any that an order of spins or orbitals brings, so the crystal may be unstable against one.", "The values with spin–orbit coupling rest on a further run, with no atom moved. All the others leave it out. In our tests on four compounds of Pb, formation energies lay 0.12 eV per atom below measured enthalpies on average without the coupling, and 0.03 below with it.", "The hull is built from a list of measured and predicted phases of these elements, in the same method. Most of those were relaxed by a learned potential and then loosely by DFT, which in a few left the potential's cell as it was.", "Without spin–orbit coupling, which lowers free atoms of Tl, Pb, Bi and Po, the cohesive energy is too high.", "A label such as Tl1 counts that element's sites, in the structure's order.", "Our list of phases has no other structure of this formula, so none was compared.", "Without spin–orbit coupling, the gap in r²SCAN+rVV10 of a compound of Pb, Bi or Po can be far wider than the real one, as it is in PbTe and Bi₂Te₃.", "With spin–orbit coupling a gap in r²SCAN+rVV10 is usually too narrow, so it needn't be nearer the real one than the gap without."], "values": {"formation_energy_eV_per_atom": -1.324, "energy_above_hull_meV_per_atom": 12, "cohesive_energy_eV_per_atom": 4.37, "band_gap_eV": 1.51, "gap_is_direct": false, "least_direct_gap_eV": 2.09, "density_g_per_cm3": 6.36, "volume_Å3_per_atom": 28.12, "magnetic_order": "none", "formation_energy_with_spin_orbit_eV_per_atom": -1.257, "band_gap_with_spin_orbit_eV": 1.13, "least_direct_gap_with_spin_orbit_eV": 1.69, "dimensions_of_bonding": 3, "is_polar": false, "nearest_neighbours_Å": {"Bi–S": 2.84, "La–S": 2.89, "Tl–S": 3.22}, "neighbours": {"Tl1": "6 S (4 at 3.22 and 2 at 3.25 Å) [TlS₆ octahedron, angles 80 to 100°]", "Tl2": "6 S (4 at 3.22 and 2 at 3.25 Å) [TlS₆ octahedron, angles 80 to 100°]", "La": "6 S (4 at 2.89 and 2 at 2.90 Å) [LaS₆ octahedron, angles 85 to 94°]", "Bi": "6 S (4 at 2.84 and 2 at 2.85 Å) [BiS₆ octahedron, angles 87 to 93°]", "S1": "1 Bi at 2.85 Å, 2 La at 2.90 Å and 3 Tl (2 at 3.22 and 1 at 3.25 Å)", "S2": "1 Bi at 2.84 Å, 2 La at 2.89 Å and 3 Tl (2 at 3.22 and 1 at 3.25 Å)"}, "lowest_mixture_of_other_formulas": [{"formula": "TlLa5S8", "space_group": "I-4", "share_of_atoms": 0.467, "formation_energy_eV_per_atom": -2.313, "structure_is_from": "the Materials Project"}, {"formula": "Tl4Bi2S5", "space_group": "Pnma", "share_of_atoms": 0.458, "formation_energy_eV_per_atom": -0.49, "structure_is_from": "the Materials Project"}, {"formula": "Tl2S", "space_group": "P3", "share_of_atoms": 0.075, "formation_energy_eV_per_atom": -0.418, "structure_is_from": "the Materials Project"}], "energy_above_that_mixture_meV_per_atom": 12}, "structure": {"cell": {"a": 7.276, "b": 12.6, "c": 7.751, "beta": 108.23}, "sites": [["Tl", "2a", 0, 0, 0], ["Tl", "4g", 0, 0.3322, 0], ["La", "4h", 0, 0.1666, 0.5], ["Bi", "2d", 0, 0.5, 0.5], ["S", "4i", 0.2421, 0, 0.7118], ["S", "8j", 0.2338, 0.3358, 0.7087]], "relaxed_in": "r²SCAN+rVV10", "before_relaxation": {"source": "a calculated one from the Alexandria database", "space_group": "C2/m", "cell": {"a": 7.342, "b": 12.714, "c": 7.837, "beta": 108.2}, "sites": [["Tl", "2a", 0, 0, 0], ["Tl", "4g", 0, 0.3327, 0], ["La", "4h", 0, 0.1667, 0.5], ["Bi", "2d", 0, 0.5, 0.5], ["S", "4i", 0.2395, 0, 0.7081], ["S", "8j", 0.2336, 0.3351, 0.7056]]}}, "notes_on_the_results": {"notes": ["Through its 6 S, each Tl shares edges with 6 Tl, 4 La and 2 Bi, and corners with 4 La and 2 Bi. Through its 6 S, La shares edges with 6 Tl, 3 La and 3 Bi, and corners with 6 Tl. Through its 6 S, Bi shares edges with 6 Tl and 6 La, and corners with 6 Tl.", "The formation energy is relative to hcp Tl, double hcp La, rhombohedral Bi and orthorhombic S₈.", "No moments survive from a start with parallel spins.", "The band gap is indirect, from the zone-boundary point k = (0, 0, 0.5) to the zone-boundary point k = (0, 1, 0). The least direct gap lies at the zone-boundary point k = (0, 1, 0). Here k is in the reciprocal axes of the conventional cell."], "on_the_method": {"known_error": "On compounds with a large volume per atom in our tests, it missed measured formation enthalpies by 0.06 eV per atom and volumes by 1.7% on average. Its competing phases and elements may have used any of our builds. Put on one zero, their energies agreed within 0.13 meV per atom in nine of ten, but about one magnetic run in fifty ended in another state."}}, "run_times": {"relaxation_and_ground_state": ["The learned potential PET-MAD, first guess at the structure, which DFT may not use (12 atoms): 12 s on 4 vCPUs (AMD EPYC).", "r²SCAN+rVV10 single point, 2 runs (12 atoms): 5 s (3×3×3 k-mesh) and 9 s (30 k-points, spin-polarised) on 4 vCPUs (AMD EPYC).", "r²SCAN+rVV10 relaxation, 2 runs (12 atoms): 14 s (30 k-points, 6 steps) and 16 s (5×5×5 k-mesh, 4 steps) on 16 vCPUs (Intel Xeon).", "r²SCAN+rVV10 single point with band energies, 2 runs (12 atoms, 30 k-points): 10 s (bands at 77 k-points) and 10 s (bands at 31 k-points) on 16 vCPUs (Intel Xeon).", "r²SCAN+rVV10+SOC single point with band energies, 2 runs (12 atoms, 3×3×3 k-mesh): 13 s (bands at 11 k-points) and 15 s (with a search for the band edges over many further k-points) on 16 vCPUs (Intel Xeon).", "Together these used 23 vCPU-minutes."]}}